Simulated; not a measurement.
{"formula": "La2AgAu3Sn4", "space_group": "P-4m2", "property": "Mössbauer parameters", "of": {"nucleus": "197Au"}, "method": {"name": "r²SCAN", "program": "dft", "known_error": "Those of linear gold(I) were 11 to 38% too small, and those of square-planar gold(III) up to 1.9 mm/s off, most of all where the measured one is near zero."}, "notes": ["Spin–orbit coupling is left out, which can move the gradients at and beside Au and Sn. In our tests it moved some heavy elements' by next to nothing, and Bi's in Bi₂Se₃ by over half.", "The line was fitted to shifts from −1.47 to +2.45 mm/s, so one outside that range may be further off."], "caution": "Some of these results are doubtful; see the notes after them.", "values": {"sites": {"Au1": {"isomer_shift_mm_per_s": null, "quadrupole_splitting_mm_per_s": -1.14, "Vzz_1e21_V_per_m2": -10.8, "asymmetry": 0, "Vzz_axis": "along c"}, "Au2": {"isomer_shift_mm_per_s": null, "quadrupole_splitting_mm_per_s": -0.67, "Vzz_1e21_V_per_m2": -6.26, "asymmetry": 0.09, "Vzz_axis": "along c (towards a neighbouring Sn)"}}}, "structure": {"cell": {"a": 4.619, "c": 11.468}, "sites": [["La", "2g", 0, 0.5, 0.2387], ["Ag", "1a", 0, 0, 0], ["Au", "1b", 0.5, 0.5, 0], ["Au", "2g", 0, 0.5, 0.6378], ["Sn", "1c", 0.5, 0.5, 0.5], ["Sn", "1d", 0, 0, 0.5], ["Sn", "2g", 0, 0.5, 0.8686]], "relaxed_in": "r²SCAN", "starting_structure": "a calculated one from the Alexandria database"}, "ground_state": {"method": "r²SCAN", "program": "dft", "energy_above_hull_meV_per_atom": 1, "magnetic_order": "none"}, "notes_on_the_results": {"notes": ["The parameters are for atoms at rest. Velocities are for the γ ray of 77.3 keV. The splitting has the sign of eQVzz, for the ground level's tabulated quadrupole moment Q of +547 mb (Stone, IAEA, INDC(NDS)-0833, 2021). A site's number counts its element's sites in the structure's order.", "At Au1 the isomer shift comes out as +2.19 mm/s.", "At Au2 the isomer shift comes out as +3.20 mm/s.", "At Au2, a coarser mesh of k-points changes the quadrupole splitting by 0.04 mm/s.", "By Löwdin's projections in the DFT code, Au1's d orbitals hold 9.64 electrons, and dxy + dx²−y² − (dxz + dyz)/2 − dz² is +0.03, with z along the axis of Vzz; Au2's d orbitals hold 9.60 electrons, and dxy + dx²−y² − (dxz + dyz)/2 − dz² is +0.01, with z along the axis of Vzz. These counts move charge from anions to cations, so they compare only between sites with like neighbours, and to about 0.03 electron. A positive imbalance makes Vzz more positive, but uneven p orbitals, which aren't counted, often outweigh it.", "The isomer shift is against a source in Pt, from the density at the nucleus by a straight line that is fitted to the measured shifts of 12 sites. It misses those by nearly a fifth of their range, so the shift isn't given as a value."]}, "run_times": {"this_property": ["r²SCAN single point with electric field gradients (10 atoms, 1,620 k-points): 1.9 min on 4 vCPUs (Intel Xeon).", "r²SCAN single point with electric field gradients on a coarser k-mesh as a check (10 atoms, 768 k-points): 2.4 min on 4 vCPUs (Intel Xeon).", "r²SCAN single point (10 atoms, 384 k-points): 61 s on 4 vCPUs (AMD EPYC).", "Together these used 22 vCPU-minutes."]}}